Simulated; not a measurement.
{"formula": "RuSe2", "space_group": "P2_1/m", "property": "one free layer's structure and bands, and the energy to peel it off the crystal", "method": {"name": "r²SCAN+rVV10, with HSE06 for the gap that is marked so", "program": "dft", "known_error": "In our tests its exfoliation energies lay within the wide scatter of measurements for three crystals and 35% under the one measurement for a fourth, the gaps of 11 monolayers were on average a fifth narrower than tunnelling spectra give on a substrate (which itself narrows them), and the ionisation energies of three dichalcogenides were within 0.15 eV of the usual values on a substrate, so that with the narrow gaps their affinities came out 0.4 to 0.6 eV too large, while wide-gap BN's ionisation energy was 1.5 eV too small. Those tests were all without HSE06."}, "notes": ["X lies along the layer's a, and Y along its b.", "The layer's values leave out spin–orbit coupling.", "The shortest contact between the crystal's layers is Se–Se.", "The layer was relaxed with about 14 Å of vacuum between its images, keeping its symmetry, and wasn't tested for distortions or unstable vibrations. Its cell is converged to about 0.3% by its stress, with any steps made between relaxations in fixed cells.", "The space group and the ground state are the bulk crystal's, as are the sizes of the errors in the later notes, though their warnings about the method hold for the layer too."], "caution": "Some of these results are doubtful; see the notes after them.", "values": {"exfoliation_energy_meV_per_Å2": 24.0, "exfoliation_energy_meV_per_atom": 83, "layer_band_gap_eV": 0.98, "layer_gap_is_direct": false, "layer_least_direct_gap_eV": 1.16, "layer_valence_top_at": "a point 0.4 of the way from Γ to X", "layer_conduction_bottom_at": "a point 0.6 of the way from Γ to Y", "layer_band_gap_hse06_eV": 1.68, "layer_ionisation_energy_eV": 5.41, "layer_electron_affinity_eV": 4.43, "layer_magnetic_order": "none", "layer_thickness_between_outermost_nuclei_Å": 3.31, "layer_strain_when_freed_percent": {"least": -0.8, "greatest": -0.7}, "layer_spacing_in_the_crystal_Å": 5.85, "shortest_contact_between_layers_Å": 3.35}, "structure": {"free_layer": {"layer_group_in_its_standard_setting": "p2_1/m11", "cell": {"a": 3.553, "b": 5.734, "gamma": 90.0}, "columns": ["element", "x", "y", "height_Å"], "atoms": [["Ru", 0.25, 0.8025, -0.02], ["Ru", 0.75, 0.1975, 0.02], ["Se", 0.75, 0.9071, -1.654], ["Se", 0.25, 0.4098, -1.249], ["Se", 0.75, 0.5902, 1.249], ["Se", 0.25, 0.0929, 1.654]], "relaxed_in": "r²SCAN+rVV10"}, "bulk_crystal": {"cell": {"a": 5.781, "b": 3.577, "c": 5.849, "beta": 89.44}, "sites": [["Ru", "2e", 0.1992, 0.25, 0], ["Se", "2e", 0.5858, 0.25, 0.2133], ["Se", "2e", 0.9027, 0.25, 0.7228]], "relaxed_in": "r²SCAN+rVV10", "starting_structure": "a calculated one from the Alexandria database"}}, "ground_state": {"method": "r²SCAN+rVV10", "program": "dft", "energy_above_hull_meV_per_atom": 139, "magnetic_order": "none"}, "notes_on_the_results": {"notes": ["Where the edges lie is less sure than the gap, since other valleys may come close.", "In HSE06, by the DFT code, at the same positions and without spin–orbit coupling, the layer's gap is 1.68 eV, direct or nearly so. The crystal's gap in HSE06 is 0.43 eV.", "The remaining notes are on the crystal's structure and ground state.", "The crystal lies 139 meV per atom above another structure of this formula, a measured one (COD 9014395) in space group Pa-3.", "In r²SCAN+rVV10, a gap as narrow as this crystal's is often half the real one, or less."]}, "run_times": {"this_property": ["r²SCAN+rVV10 single point, 11 runs (6 atoms): from 18 s (54 k-points, cell with vacuum) to 47 s (378 k-points) on 4 vCPUs (Intel Xeon), summing to 5.0 min.", "r²SCAN+rVV10 single point (6 atoms, 378 k-points): 11 s on 16 vCPUs (Intel Xeon).", "r²SCAN+rVV10 relaxation in a fixed cell, 4 runs (6 atoms, 54 k-points, cell with vacuum): from 6 s to 17 s (both of those: 6 steps) on 16 vCPUs, summing to 43 s.", "r²SCAN+rVV10 single point with band energies, 2 runs (6 atoms, 54 k-points, cell with vacuum): 10 s (bands at 67 k-points) and 15 s (bands at 116 k-points) on 16 vCPUs (Intel Xeon).", "HSE06 single point with band energies (6 atoms, 70 k-points, bands at 11 k-points): 59 s on 32 vCPUs (Intel Xeon).", "HSE06 single point with band energies, 2 runs (6 atoms, 128 k-points): 21 s (bands at 7 k-points) and 30 s (bands at 4 k-points) on 16 vCPUs (Intel Xeon).", "HSE06 single point (6 atoms, 128 k-points): 23 s on 16 vCPUs (Intel Xeon).", "Together these used 92 vCPU-minutes."]}}